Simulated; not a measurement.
{"formula": "C8H11N3O3S", "space_group": "P-1", "property": "orbital make-up of the electronic states", "method": {"name": "r²SCAN+rVV10, with Löwdin's projections of the states", "program": "our DFT code", "known_error": "In our tests on 61 crystals, our DFT code and VASP agreed within 0.05 eV on a centre and 1 point on a share nine times in ten, but another choice of orbitals often changes a share by 10 to 60% of itself, and typically moves a centre by 0.1 eV, or by 0.3 for an early metal's d and 0.7 for a metal's p."}, "notes": ["Our DFT code projects the states on free atoms' orbitals, made orthogonal by Löwdin's method, and our own script averages over energy, so counts and shares are approximate.", "A shell's centre is the mean energy of the middle 80% of its filled states, over all its element's atoms, and its marks are the means around their 10% and 90% points. Its count includes its share of the bonds, so a formally empty shell has one too.", "Energies are from the valence-band top, and states are counted down to −12 eV. A shell may have gaps between its marks, so its centre is a mean and needn't be a level. Weight in a distant band can pull a mark far out, and the centre too.", "The shares of the highest filled and the lowest empty state are means over any states that are degenerate with them. Those within 0.3 eV can differ, since a flatter band nearby can outweigh that state.", "The rest of the states lies in shells that aren't named, such as most elements' outer s, or in no orbital, as between the atoms.", "The remaining notes are on the crystal's structure and ground state.", "In a crystal of molecules, the gap in r²SCAN+rVV10 was typically 35 to 45% narrower than by G₀W₀ in our tests."], "caution": "Some of these results are doubtful; see the notes after them.", "values": {"filled_shells": {"C 2p": {"electrons_per_atom": 2.8, "centre_eV": -4.81, "lower_mark_eV": -9.1, "upper_mark_eV": -1.3}, "H 1s": {"electrons_per_atom": 0.6, "centre_eV": -5.3, "lower_mark_eV": -9.2, "upper_mark_eV": -2.6}, "O 2p": {"electrons_per_atom": 4.8, "centre_eV": -2.92, "lower_mark_eV": -6.5, "upper_mark_eV": -0.5}, "N 2p": {"electrons_per_atom": 3.6, "centre_eV": -4.11, "lower_mark_eV": -8.7, "upper_mark_eV": -0.4}, "S 3p": {"electrons_per_atom": 1.6, "centre_eV": -7.11, "lower_mark_eV": -10.4, "upper_mark_eV": -3.9}}, "shares_within_0.3_eV_of_the_valence_band_top_percent": {"N 2p": 40, "O 2p": 33, "C 2p": 14, "H 1s": 11, "the rest": 2}, "shares_within_0.3_eV_of_the_conduction_band_bottom_percent": {"C 2p": 71, "N 2p": 17, "O 2p": 5, "S 3p": 1, "H 1s": 1, "the rest": 5}, "shares_of_the_highest_filled_state_percent": {"N 2p": 45, "O 2p": 26, "C 2p": 16, "H 1s": 12, "the rest": 2}, "shares_of_the_lowest_empty_state_percent": {"C 2p": 72, "N 2p": 12, "O 2p": 6, "S 3p": 2, "H 1s": 2, "the rest": 6}}, "structure": {"cell": {"a": 7.654, "b": 7.914, "c": 9.082, "alpha": 77.35, "beta": 96.24, "gamma": 111.14}, "sites": [["C", "2i", -0.0053, -0.0088, 0.2065], ["C", "2i", 0.0721, 0.7318, 0.1867], ["C", "2i", 0.131, 0.9089, 0.2189], ["C", "2i", 0.1871, 0.1015, 0.8389], ["C", "2i", 0.2281, 0.2744, 0.8734], ["C", "2i", 0.2723, 0.0911, 0.4757], ["C", "2i", 0.3333, 0.0251, 0.2351], ["C", "2i", 0.4291, 0.7388, 0.6505], ["H", "2i", 0.0341, 0.1299, 0.2279], ["H", "2i", 0.1547, -0.0386, 0.4849], ["H", "2i", 0.2107, 0.5591, 0.9639], ["H", "2i", 0.2207, 0.2061, 0.4614], ["H", "2i", 0.2957, 0.0411, 0.851], ["H", "2i", 0.3408, 0.7497, 0.7312], ["H", "2i", 0.3668, 0.3501, 0.9142], ["H", "2i", 0.3583, 0.0895, 0.5795], ["H", "2i", 0.3861, 0.7659, -0.0078], ["H", "2i", 0.3639, 0.7501, 0.5379], ["H", "2i", 0.4468, 0.6041, 0.6806], ["O", "2i", 0.1058, 0.4091, 0.2376], ["O", "2i", 0.3778, 0.6719, 0.3035], ["O", "2i", 0.4379, 0.043, 0.1333], ["N", "2i", 0.1012, 0.3566, 0.8592], ["N", "2i", 0.3026, 0.6344, 0.0373], ["N", "2i", 0.3883, 0.1152, 0.3506], ["S", "2i", 0.2242, 0.6002, 0.202]], "relaxed_in": "r²SCAN+rVV10", "starting_structure": "a measured one from the Crystallography Open Database"}, "ground_state": {"method": "r²SCAN+rVV10", "program": "our DFT code", "energy_above_hull_meV_per_atom": 235, "magnetic_order": "none"}, "notes_on_the_results": {"notes": ["What a shell has below the lowest energy that is counted, as in the 2s bands of N, O and F, is left out, so its count can be short. That limit may run through a band here, so the marks and centres of S 3p may depend on it.", "The remaining notes are on the crystal's structure and ground state.", "The crystal's relaxation moved far from the starting structure.", "Its volume ends 10% smaller than in the measured structure from which it began. The calculation leaves out thermal and zero-point expansion."]}, "run_times": {"this_property": ["Our DFT code, r²SCAN+rVV10 single point with density of states (52 atoms, 48 k-points, 448-point k-mesh for the density of states): 2.3 min on 16 vCPUs (Intel Xeon)."]}}